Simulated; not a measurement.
{"formula": "BaTm2CoO5", "space_group": "Pnma", "property": "orbital make-up of the electronic states", "method": {"name": "r²SCAN+U (U = 2.3 eV on Co), with Löwdin's projections of the states", "program": "our DFT code", "known_error": "In our tests on eleven compounds of Cr to Ni, VASP's U, which acts on other orbitals than our DFT code's, gave the d states 1 to 9 points more of the valence edge, in one made the lowest empty state another band's, and moved the d states' centre up by up to 0.4 eV and the anion's p down by up to 0.6 in the five where those were compared, while another choice of orbitals often changes a share by 10 to 60% of itself."}, "notes": ["Our DFT code projects the states on free atoms' orbitals, made orthogonal by Löwdin's method, and our own script averages over energy, so counts and shares are approximate.", "A shell's centre is the mean energy of the middle 80% of its filled states, over all its element's atoms, and its marks are the means around their 10% and 90% points. Its count includes its share of the bonds, so a formally empty shell has one too.", "What a shell has below the lowest energy that is counted, as in the 2s bands of N, O and F, is left out, so its count can be short.", "Energies are from the valence-band top, and states are counted down to −12 eV, or −17 for Ba 5p. A shell may have gaps between its marks, so its centre is a mean and needn't be a level. Weight in a distant band can pull a mark far out, and the centre too.", "The U lowers the filled states of the shell that it acts on and raises the empty ones, so these figures depend on its size.", "The shares of the highest filled and the lowest empty state are means over any states that are degenerate with them. Those within 0.3 eV can differ, since a flatter band nearby can outweigh that state.", "The rest of the states lies in shells that aren't named, such as most elements' outer s, or in no orbital, as between the atoms. Most metals' empty p shells aren't projected on, so their neighbours' counts and shares take in part of that weight.", "The empty d shell of Ba is projected on for the shares, and not for the counts.", "The d shells of Ba and Tm are wide enough to take in part of the neighbours' states, so their weight in the filled states can be too high.", "These states are calculated without spin–orbit coupling, which would split Ba 5p.", "The remaining notes are on the crystal's structure and ground state.", "Tm is calculated as trivalent, with its 4f electrons held in the core, so their moment and levels are left out. Its PAW file is pslibrary's, regenerated with an added f projector that was set by agreement with VASP.", "Tm's empty 4f level may really lie below the conduction band, and narrow the gap.", "In our tests on oxides, the gap in r²SCAN with a U missed measured ones by 0.5 eV on average, and was about as often too wide as too narrow.", "r²SCAN+U can choose the wrong magnetic order, or give one to a crystal that really has none."], "caution": "The crystal's structure or ground state is in some doubt; see the notes after the results.", "values": {"filled_shells": {"Ba 5p": {"electrons_per_atom": 5.8, "centre_eV": -11.54, "lower_mark_eV": -11.8, "upper_mark_eV": -10.4}, "Tm 5d": {"electrons_per_atom": 1.3, "centre_eV": -3.26, "lower_mark_eV": -5.2, "upper_mark_eV": -1.6}, "Co 3d": {"electrons_per_atom": 7.2, "centre_eV": -2.93, "lower_mark_eV": -5.1, "upper_mark_eV": -0.2}, "O 2p": {"electrons_per_atom": 5.1, "centre_eV": -2.54, "lower_mark_eV": -4.4, "upper_mark_eV": -0.9}}, "shares_within_0.3_eV_of_the_valence_band_top_percent": {"O 2p": 49, "Co 3d": 45, "Tm 5d": 2, "Ba 5d": 1, "the rest": 3}, "shares_within_0.3_eV_of_the_conduction_band_bottom_percent": {"Co 3d": 68, "Tm 5d": 11, "O 2p": 9, "Ba 5d": 7, "the rest": 5}, "shares_of_the_highest_filled_state_percent": {"O 2p": 61, "Co 3d": 33, "Tm 5d": 3, "the rest": 3}, "shares_of_the_lowest_empty_state_percent": {"Co 3d": 48, "Tm 5d": 21, "Ba 5d": 15, "O 2p": 11, "the rest": 5}}, "structure": {"cell": {"a": 12.129, "b": 5.65, "c": 6.971}, "sites": [["Ba", "4c", 0.0997, 0.25, 0.0794], ["Tm", "4c", 0.2084, 0.25, 0.6215], ["Tm", "4c", 0.4257, 0.25, 0.9021], ["Co", "4c", 0.3467, 0.25, 0.307], ["O", "4c", 0.3968, 0.25, 0.5797], ["O", "8d", 0.0655, 0.5013, 0.6651], ["O", "8d", 0.2246, 0.5003, 0.3639]], "relaxed_in": "r²SCAN+U (U = 2.3 eV on Co)", "starting_structure": "a calculated one from the Materials Project"}, "ground_state": {"method": "r²SCAN+U", "program": "our DFT code", "energy_above_hull_meV_per_atom": 0, "magnetic_order_without_4f_moments": "antiferromagnetic"}, "notes_on_the_results": {"notes": ["The highest energy at which Ba 5p holds most of the states is −11.21 eV, and the next band begins 5.75 eV above that.", "The remaining notes are on the crystal's structure and ground state.", "Learned potentials relaxed some other structures of this formula and put them higher, and DFT didn't calculate them, so one may still be lower.", "The electrons with a U may settle in several states, and this is the lowest that a search found in this cell."]}, "run_times": {"this_property": ["Our DFT code, r²SCAN+U single point with density of states, 2 runs (72 atoms, 3×3×3 k-mesh, 245-point k-mesh for the density of states, spin-polarised): 8.8 to 10 min each on 16 vCPUs (AMD EPYC).", "Of these, the runs added for the analysis of the shells (methods run: r²SCAN+U) used 2.3 vCPU-hours.", "Of these, the runs added for the analysis of the band edges (methods run: r²SCAN+U) used 2.8 vCPU-hours.", "A calculation may also rest on runs that weren't added for it."]}}